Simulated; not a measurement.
{"formula": "MnGeBr4", "space_group": "C2/m", "property": "effective masses", "method": {"name": "r²SCAN+U+rVV10 without spin–orbit coupling or phonons, as the bare bands' conductivity masses, averaged over each edge's carriers at 300 K", "program": "The DFT code and BoltzTraP2 26.3.1", "known_error": "We have no test on magnets, whose masses depend strongly on the functional and the U."}, "notes": ["The layers lie in the bc plane.", "A carrier's mass is the harmonic mean over directions.", "The distance to the next band is the least at one k-point, among the states within 0.1 eV of the edge.", "The moments are held in their order, which a real crystal may have lost at 300 K. Another order, even of nearly the same energy, can halve or double a heavy mass.", "These masses can depend strongly on the U, and with the same U two codes differed by a quarter in one of our tests. Real carriers in such a crystal may hop as small polarons, which are left out.", "The remaining notes are on the crystal's structure and ground state.", "In our tests on five chlorides and bromides, the gap in r²SCAN with a U was up to 1.5 eV too narrow.", "r²SCAN+U+rVV10 can choose the wrong magnetic order, or give one to a crystal that really has none."], "structure": {"cell": {"a": 12.746, "b": 3.916, "c": 6.866, "beta": 100.37}, "sites": [["Mn", "2a", 0, 0, 0], ["Ge", "2d", 0, 0.5, 0.5], ["Br", "4i", 0.1256, 0, 0.3621], ["Br", "4i", 0.3783, 0, 0.117]], "relaxed_in": "r²SCAN+U+rVV10 (U = 1.7 eV on Mn)", "starting_structure": "a calculated one from the Alexandria database"}, "values": {"electron_mass_mₑ": 0.56, "electron_masses_by_direction_mₑ": {"along b": 0.34, "along c": 0.44, "normal to the bc plane": 5.8}, "electron_mass_within_layers_mₑ": 0.38, "electron_density_of_states_mass_mₑ": 1.2, "effective_density_of_conduction_states_at_300_K_per_cm3": 3.2e+19, "distance_to_the_next_conduction_band_of_its_spin_eV": 0.21, "hole_mass_mₑ": 1.3, "hole_masses_by_direction_mₑ": {"at 3° from the normal to the ab plane": 1.1, "along b": 1.2, "at 3° from a": 2.1}, "hole_mass_within_layers_mₑ": 1.1, "hole_density_of_states_mass_mₑ": 2.1, "effective_density_of_valence_states_at_300_K_per_cm3": 7.4e+19, "distance_to_the_next_valence_band_of_its_spin_eV": 0.06}, "ground_state": {"method": "r²SCAN+U+rVV10", "program": "dft", "energy_above_hull_meV_per_atom": 10, "magnetic_order": "antiferromagnetic"}, "notes_on_the_results": {"notes": ["The magnetic cell is twice as large as the crystal's primitive cell. That folds the bands, so the next band can be the same one, brought from another wavevector."]}, "run_times": {"this_property": ["r²SCAN+U+rVV10 single point with band energies, 6 runs (12 atoms, 120 k-points, spin-polarised): from 10 s (bands at 2 k-points) to 43 s (bands at 320 k-points) on 16 vCPUs (AMD EPYC), summing to 3.0 min.", "BoltzTraP2, band interpolation and Boltzmann transport (12 atoms, 10 bands, 566 irreducible k-points): 7 s on 4 vCPUs (AMD EPYC).", "Together these used 48 vCPU-minutes."]}}